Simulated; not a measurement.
{"material": "amorphous Si₇₅La₂₅ oxynitride with 67% N", "nominal_atomic_percent": {"La": 10.4, "N": 39.14, "O": 19.28, "Si": 31.19}, "how_its_cells_were_made": "The learned potential PET-MAD-S 1.6 cooled 6 melts of about 100 atoms (starting temperature 3600 to 4100 K) at 79 to 89 K/ps, with its pressure corrected to DFT's, to 45% of their starting temperature, and then to 300 K in a few ps. VASP, in r²SCAN+rVV10 without spin, then relaxed each glass's atoms and volume at 0 K. Springs kept the hot anions from pairing. So fast a quench leaves more disorder than a real glass has, and the composition may really crystallise or unmix.", "cells": 6, "density": {"method": "The volume that VASP's r²SCAN+rVV10 gave after the learned potential's quench.", "known_error": "It was 4% from the measured density (root mean square) in 45 oxide glasses and dense films.", "g_per_cm3": 4.1}, "thermal_conductivity": {"method": "Calculated by the harmonic theory of Allen and Feldman, in r²SCAN+rVV10 without spin, by our plane-wave PAW DFT code. That relaxed each cell's atoms again at its volume, to 0.003 eV/Å, and found its force constants by perturbation theory, at 500 eV and Γ. They were interpolated to 4×4×4 wavevectors, with the long-ranged forces of the Born charges. A mode's diffusivity sums its couplings to the others by the heat flux, and we gave that sum's delta function a Gaussian's standard deviation of 1.5 to 1.6 meV, which is four spacings of the lower half of the modes. The modes have Bose–Einstein statistics, and the structure is frozen at every temperature. Anharmonicity, the long free paths of sound waves, any electrons' heat and a film's interfaces are left out.", "known_error": "It usually reads low, and it failed its check on films. For about 55 bulk oxide glasses at room temperature, it gave a median 0.8 of the measured value, and 0.65 to 1.1 for eight in ten. About a quarter of those were measured as diffusivities, which we multiplied by our own heat capacities. For 19 oxide and nitride films the median was 0.8 too, but that range was 0.5 to 1.6, and it predicted the changes between one laboratory's films no better than assuming none. In–Zn and In–Ga–Zn oxides read 0.45 to 0.75, and no oxide of Hf or Zr could be checked. Other temperatures are nearly unchecked, and the cold values can be much lower still, as Si₃N₄'s was at 100 K.", "numerical_tests": "In tests on three to fourteen oxide cells each, other k-points, a higher cutoff or HSE06 moved the value at 300 K by under 2%. Twice the atoms moved Al₂O₃'s by 2%, and SiO₂'s by −1 ± 8%. VASP's force constants, with our own sum, agreed within 3% in two cells.", "at_300_k_w_per_m_k": 0.827, "its_standard_error_over_the_cells": 0.02, "by_cell_at_300_k_w_per_m_k": {"1": 0.897, "2": 0.803, "3": 0.85, "4": 0.759, "5": 0.857, "6": 0.797}, "thermal_diffusivity_at_300_k_mm2_per_s": 0.414, "by_temperature_w_per_m_k": {"100 K": 0.34, "150 K": 0.515, "200 K": 0.65, "250 K": 0.751, "300 K": 0.827, "400 K": 0.93, "500 K": 0.992, "600 K": 1.03}}, "minimum_thermal_conductivity": {"method": "Cahill and Pohl's formula, for comparison, with the speeds of sound from Voigt's averages of VASP's r²SCAN+rVV10 elastic constants. For those a learned potential proposed how the ions follow a strain.", "known_error": "For about 75 oxides and nitrides, the value at 300 K was a median 1.0 times the measured one, and 0.7 to 1.6 for eight in ten. Such cells' Young's moduli average about a fifth under the measured ones, so the speeds are probably a tenth low.", "longitudinal_and_transverse_speeds_km_per_s": [6.73, 3.73], "at_300_k_w_per_m_k": 1.2, "at_high_temperature_w_per_m_k": 1.4}, "thermodynamics": {"method": "Our harmonic sums over the same r²SCAN+rVV10 modes of our DFT code, at constant volume.", "known_error": "They weren't checked against measurements. They leave out anharmonicity, expansion, the glass transition and the configurational entropy.", "heat_capacity_j_per_g_k": {"100 K": 0.169, "150 K": 0.268, "200 K": 0.354, "250 K": 0.427, "300 K": 0.487, "400 K": 0.576, "500 K": 0.633, "600 K": 0.671}, "vibrational_entropy_at_300_k_j_per_k_and_mole_of_atoms": 14.6, "zero_point_energy_mev_per_atom": 95.9}, "vibrations": {"method": "Our sums over the same harmonic r²SCAN+rVV10 modes and Allen–Feldman diffusivities of our DFT code, with the cells pooled. A participation ratio is 1 where all atoms share a mode's energy equally.", "known_error": "They weren't checked against measurements. In four cells of various glasses, VASP's wavenumbers agreed within about 5 cm⁻¹ (root mean square). So small a cell describes the lowest band poorly, and overstates a localised mode's participation ratio.", "columns": ["per cent of the modes", "their mean diffusivity in mm²/s", "per cent of the conductivity at 300 K", "their mean participation ratio at Γ", "per cent of the infrared intensity at Γ, by the Born charges of every cell"], "by_wavenumber_per_cm": {"0 to 100": [6.3, 0.56, 13.6, 0.09, 0.7], "100 to 200": [11.6, 0.459, 19.7, 0.28, 3.6], "200 to 300": [11.9, 0.494, 20.3, 0.45, 3.2], "300 to 400": [12.8, 0.458, 18.1, 0.44, 4.7], "400 to 500": [12.0, 0.417, 13.5, 0.44, 9.2], "500 to 600": [8.2, 0.319, 6.0, 0.37, 6.4], "600 to 700": [6.8, 0.23, 2.9, 0.3, 6.0], "700 to 800": [7.7, 0.187, 2.1, 0.24, 14.9], "800 to 900": [7.5, 0.195, 1.7, 0.2, 20.2], "900 to 1000": [7.2, 0.222, 1.4, 0.17, 16.4], "1000 to 1100": [5.0, 0.194, 0.6, 0.12, 9.4], "1100 to 1200": [2.5, 0.119, 0.1, 0.05, 4.1], "1200 to 1300": [0.4, 0.029, 0.0, 0.02, 0.9], "1300 to 1400": [0.1, 0.016, 0.0, 0.02, 0.3]}}, "dielectric_response": {"method": "Perturbation theory in r²SCAN+rVV10 by our DFT code, on a shifted 2×2×2 mesh, with the ions' part from the harmonic modes at Γ. One soft mode can dominate that part in a cell, so these are medians over every cell.", "known_error": "These weren't themselves checked against measurements. In 356 oxide cells both constants were a median 2% above those of a method in VASP, whose static constant erred by about 25% against measured oxides. That one was 1.6 to 1.8 times too high for five of nine films with much La or Zr, and only 0.4 to 0.6 of the four highest measured constants, those of Nb₂O₅, SrTa₂O₆, LaLuO₃ and a bismuth borate.", "electronic_dielectric_constant": 4.09, "static_dielectric_constant": 13.3, "mean_born_charges_e": {"La": 4.02, "N": -2.53, "O": -2.2, "Si": 3.18}}, "run_times": ["r²SCAN+rVV10 relaxation, perturbation theory with a field and Allen–Feldman sums in our DFT code, 6 runs (96 to 101 atoms): 357 to 463 s each on 16 vCPUs (AMD EPYC)."]}